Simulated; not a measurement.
{"formula": "Sr2AuN", "space_group": "Cmcm", "property": "electric field gradients and quadrupole couplings", "method": {"name": "r²SCAN", "program": "dft", "known_error": "In our tests on 74 crystals, 83 quadrupole couplings of various elements lay typically 10% from the measured ones, and within 25% four times in five, though small ones can be far off."}, "notes": ["The gradients are for atoms at rest. Vzz is the tensor's principal value of largest size. A coupling is the size of eQVzz/h, for the isotope's tabulated quadrupole moment Q (Stone, IAEA, INDC(NDS)-0833, 2021). A site's number counts its element's sites in the structure's order. The gradients are calculated with harder PAW data than usual, which can change the gradients at elements other than Au by about a tenth.", "Spin–orbit coupling is left out, which can move the gradients at and beside Au. In our tests it moved some heavy elements' by next to nothing, and Bi's in Bi₂Se₃ by over half."], "caution": "The crystal's structure or ground state is in some doubt; see the notes after the results.", "structure": {"cell": {"a": 3.751, "b": 19.074, "c": 5.254}, "sites": [["Sr", "4c", 0, 0.1003, 0.25], ["Sr", "4c", 0, 0.2855, 0.25], ["Au", "4c", 0, 0.4602, 0.25], ["N", "4c", 0, 0.6921, 0.25]], "relaxed_in": "r²SCAN", "starting_structure": "a measured one from the Crystallography Open Database"}, "values": {"sites": {"Sr1": {"Vzz_1e21_V_per_m2": 9.76, "asymmetry": 0.44, "isotope": "87Sr", "quadrupole_coupling_size_MHz": 72.0, "highest_NQR_line_MHz": 11.8}, "Sr2": {"Vzz_1e21_V_per_m2": -9.86, "asymmetry": 0.46, "isotope": "87Sr", "quadrupole_coupling_size_MHz": 72.7, "highest_NQR_line_MHz": 11.9}, "N": {"Vzz_1e21_V_per_m2": -0.67, "asymmetry": 0.21, "isotope": "14N", "quadrupole_coupling_size_MHz": 0.333, "highest_NQR_line_MHz": 0.267}}}, "ground_state": {"method": "r²SCAN", "program": "dft", "energy_above_hull_meV_per_atom": 3, "magnetic_order": "none"}, "notes_on_the_results": {"notes": ["By Löwdin's projections, Au's d orbitals hold 9.77 electrons, and dxy + dx²−y² − (dxz + dyz)/2 − dz² is 0.00, with z along the axis of Vzz. These counts move charge from anions to cations, so they compare only between sites with like neighbours, and to about 0.03 electron. A positive imbalance makes Vzz more positive, but uneven p orbitals, which aren't counted, often outweigh it.", "The remaining notes are on the crystal's structure and ground state.", "The ground state's bands, in r²SCAN, touch or overlap only slightly, and that functional can close a real gap."]}, "run_times": {"this_property": ["r²SCAN single point with electric field gradients (8 atoms, 200 k-points, 800 eV cutoff): 30 s on 4 vCPUs (AMD EPYC).", "r²SCAN single point (8 atoms, 200 k-points): 21 s on 4 vCPUs (AMD EPYC).", "Together these used 3.4 vCPU-minutes."]}}